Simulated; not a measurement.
{"formula": "NdScO3", "space_group": "Pnma", "property": "the gap and the moments in a hybrid functional", "method": {"name": "a hybrid functional, starting from the crystal as relaxed in r²SCAN", "program": "dft", "settings": {"hybrid": "r2SCANh"}, "run_in": "r²SCANh", "as_run": ["The DFT code calculated the crystal as relaxed in r²SCAN, with no atom moved, in r²SCANh, which has 10% exact exchange at every range, with the rest of exchange and correlation from r²SCAN."], "in_general": "Bands and any moments are made self-consistent in the hybrid from the ground state's magnetic order, with atoms held and without spin–orbit coupling. The less a crystal screens, the more exact exchange it needs. In our tests against 125 nonmagnetic solids' measured gaps, HSE06 was mostly nearer where PBE0 gave under 5 eV, which averaged 0.5 too wide. PBE0 was nearer above. Beyond 6.5 eV both fell short. The DFT code gives the levels and the moments, and our own scripts find the band edges among them.", "caveats": ["The 4f electrons of Nd are held in the core, so these bands lack their levels, some of which may really lie inside a gap.", "Our PAW files hold the 4f electrons of Nd in the core, as those of a trivalent ion, so its 4f moments and levels are left out unless a method treats that shell by name."]}, "notes": ["The DFT code calculated the crystal as relaxed in r²SCAN, with no atom moved, in r²SCANh, which has 10% exact exchange at every range, with the rest of exchange and correlation from r²SCAN.", "The 4f electrons of Nd are held in the core, so these bands lack their levels, some of which may really lie inside a gap."], "values": {"band_gap_by_r²SCANh_in_eV": 5.86}, "structure": {"cell": {"a": 5.8, "b": 8.02, "c": 5.579}, "sites": [["Nd", "4c", 0.0562, 0.25, 0.4844], ["Sc", "4a", 0, 0, 0], ["O", "4c", 0.4602, 0.25, 0.6081], ["O", "8d", 0.2002, 0.5572, 0.6991]], "relaxed_in": "r²SCAN", "starting_structure": "a measured one from the Crystallography Open Database"}, "notes_on_the_results": {"notes": ["Band gap (r²SCANh): 5.86 eV, direct, at Γ. r²SCAN's own gap is 4.92 eV, and direct."]}, "run_times": {"this_calculation": ["r²SCANh single point with band energies (20 atoms, 24 k-points, bands at 6 k-points): 2.1 min on 16 vCPUs (Intel Xeon)."]}}